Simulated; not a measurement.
{"formula": "TiOsSi", "space_group": "Ima2", "property": "pair of antisites", "of": {"defect": "two of Os, Si and Ti on each other's sites", "charge": 0}, "method": {"name": "r²SCAN supercell, relaxed in a fixed cell", "program": "dft", "known_error": "It wasn't checked against measurement; in our tests larger cells changed it by up to 0.52 eV, and may change it by more where the two atoms aren't neighbours or leave their sites."}, "notes": ["An element's sites are numbered in the order in which the structure lists them.", "The values leave out spin–orbit coupling."], "caution": "The crystal's structure or ground state is in some doubt; see the notes after the results.", "structure": {"cell": {"a": 7.091, "b": 11.164, "c": 6.471}, "sites": [["Ti", "4b", 0.25, 0.0035, 0], ["Ti", "4b", 0.25, 0.2241, 0.3521], ["Ti", "4b", 0.25, 0.6961, 0.8777], ["Os", "4a", 0, 0, 0.3287], ["Os", "8c", 0.0358, 0.6269, 0.2075], ["Si", "4b", 0.25, 0.0322, 0.5905], ["Si", "8c", 0.0072, 0.6673, 0.579]], "relaxed_in": "r²SCAN", "starting_structure": "a calculated one from the Materials Project"}, "values": {"energy_to_exchange_two_nearby_atoms_eV": null}, "ground_state": {"method": "r²SCAN", "program": "dft", "energy_above_hull_meV_per_atom": 0, "magnetic_order": "none"}, "notes_on_the_results": {"notes": ["Its energy isn't settled. The crystal itself has a lower form, into which the defect lets it relax. With both atoms back on their own sites, the supercell of 72 atoms relaxes to 3 meV per atom under the crystal, or 0.25 eV in all. There Os has moved furthest, by 0.18 Å, and to within 0.1 Å the space group is Cm. In a metal, so small a gain may come from the sampling of k-points. In a supercell of 72 atoms that repeats every 9.6 Å, the calculation gave 2.31 eV for the exchange of Os1–Ti1 (2.77 Å). The swap is set against the supercell relaxed without it, which lies 0.25 eV under the undistorted crystal. A lone swap's energy in this crystal may be very different, so nothing here counts as a value. A learned potential (PET-OMat) gave DFT its first guess.", "The remaining notes are on the crystal's structure and ground state.", "Learned potentials relaxed some other structures of this formula and put them higher, and DFT didn't calculate them, so one may still be lower."]}, "run_times": {"this_property": ["The learned potential PET-OMat, relaxations of a supercell with an antisite pair (72 atoms, 21 defect positions): 77 s on 16 vCPUs (AMD EPYC).", "r²SCAN relaxation in a fixed cell, 12 runs (72 atoms, 16 k-points): from 63 s (6 steps) to 2.9 min (spin-polarised, 5 steps) on 16 vCPUs (AMD EPYC), summing to 21 min.", "r²SCAN single point, 20 runs: from 23 s (18 atoms, 576 k-points) to 4.7 min (72 atoms, 144 k-points) on 16 vCPUs (AMD EPYC), summing to 51 min.", "r²SCAN single point (18 atoms, 64 k-points): 28 s on 4 vCPUs (AMD EPYC).", "Together these used 20 vCPU-hours.", "Its runs, timed or not, include those on the perfect crystal."]}}